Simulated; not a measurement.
{"material": "amorphous Ge₇Se₉₃", "family": "infrared chalcogenide glasses", "design": {"base": "Se", "second": "Ge", "second_percent": 7, "third": null, "third_percent": 0, "fourth": null, "fourth_percent": 0}, "nominal_atomic_percent": {"Ge": 7.0, "Se": 93.0}, "method": "One cell of this glass, which learned potentials quenched from the melt and DFT then relaxed. One cell's values scatter about the glass's. The melts were cooled under a load, which was chosen to bring six trial glasses near their measured densities. So fast a quench leaves more disorder than a real glass has, and the composition may really crystallise or unmix. VASP then calculated the cells in r²SCAN+rVV10 at one k-point, without spin. A cell counts as relaxed if no force is over 0.15 eV/Å. A learned potential proposes how the ions follow a strain or a field, and directions in which it slides are pinned. That can leave one cell's modulus a fifth too high. The moduli are Voigt's averages, an upper bound. Neighbours are counted within 0.4 Å of the sum of their covalent radii but not across four-membered rings, and their means are over the atoms. The mean bond length averages each kind of bond's median. The formation energy is from the elements' crystals and molecules, whose runs had their own cutoff and k-meshes, with no correction. The electrons' responses are plain r²SCAN's. The spectrum is of independent electrons on a finer mesh, with the empty bands raised by HSE06's shift. Tauc's line is fitted where α is 100,000 to 400,000 per cm. The index is at 1550 nm, from that spectrum alone. The index leaves out the defects' absorption, below the Tauc gap or under 0.25 eV in r²SCAN. A nearly gapless cell's index can be a fifth from the others'.", "check_against_measurements": {"summary": "Against measurements on chalcogenide films and glasses, this method's mean error, and its root-mean-square error in a change, were: density 3% low and 4% (32 cases, and 1 with no value); Young's modulus 14% low and 20% (32 cases); index 7% high and 11% (18 cases); dielectric constant κ 4% high and 24% (8 cases, and 2 with no value); Tauc gap 22% low and 29% (27 cases). Over amorphous materials of all sorts, they were 1% high and 2% for 50 bond lengths, and 1% high and 13% for 53 coordination numbers. Between like materials the Tauc gap did no better than predicting no change. There were too few cases to judge dielectric constant κ. No formation energy or thermal conductivity was compared.", "properties": {"density": {"bar": "met", "least_change_taken_as_resolved": "10%"}, "Young's modulus": {"bar": "missed, with an error in a change of 20%, against a bar of 13% and 44% for predicting no change", "least_change_taken_as_resolved": "22%"}, "refractive index": {"bar": "missed, with an error in a change of 11%, against a bar of 3.5% and 22% for predicting no change", "least_change_taken_as_resolved": "13%"}, "mean bond length": {"bar": "missed, with an error in a change of 2.7% among films, against a bar of 2% and 22% for predicting no change", "least_change_taken_as_resolved": "4%"}, "mean coordination number": {"bar": "missed, with an error in a change of 13% (15% among films), against a bar of 10% and 69% for predicting no change", "least_change_taken_as_resolved": "17%"}}, "failed": {"Tauc gap, between like materials": "an error in a change of 29%, against a bar of 9% and 24% for predicting no change"}}, "atoms_in_the_cell": {"Ge": 7, "Se": 93}, "density_g_per_cm3": 4.157, "youngs_modulus_gpa": 12.719, "mean_coordination": 2.14, "mean_bond_length_angstrom": 2.364, "formation_energy_ev_per_atom": 0.024, "static_dielectric_constant": 7.761, "refractive_index": 2.556, "tauc_gap_ev": 1.722, "bulk_modulus_gpa": 10.308, "shear_modulus_gpa": 4.913, "electronic_dielectric_constant": 6.542, "hse06_gap_between_levels_at_gamma_ev": 1.987, "failures": [], "structure_from_the_learned_potential": {"cubic_cell_side_angstrom": 14.531, "positions_angstrom": {"Ge": [[10.121, 3.164, 13.635], [1.012, 10.503, 9.936], [12.382, 8.076, 1.423], [6.651, 9.472, 2.161], [4.155, 11.926, 10.403], [13.329, 7.873, 8.93], [10.027, 6.371, 14.286]], "Se": [[4.671, 2.795, 8.279], [13.394, 10.001, 2.374], [4.821, 2.614, 3.162], [7.798, 12.446, 14.393], [10.849, 8.745, 11.447], [1.133, 4.034, 11.34], [7.956, 4.279, 8.184], [13.863, 2.192, 8.403], [6.522, 8.185, 9.69], [7.392, 1.706, 1.044], [5.116, 4.175, 1.433], [12.104, 0.333, 12.961], [2.527, 12.838, 1.118], [13.894, 12.19, 5.074], [2.48, 10.718, 0.139], [12.538, 6.684, 3.357], [10.101, 8.388, 0.921], [8.052, 6.196, 13.038], [8.557, 2.239, 3.001], [4.67, 10.549, 3.027], [10.61, 8.508, 4.966], [13.924, 10.081, 8.283], [9.85, 10.506, 5.785], [4.777, 13.454, 1.079], [6.147, 3.378, 4.939], [11.339, 12.98, 1.247], [12.344, 11.879, 11.416], [13.581, 7.114, 14.147], [7.086, 7.446, 3.4], [3.205, 5.542, 1.542], [5.027, 7.123, 4.45], [1.123, 1.077, 13.604], [3.851, 6.662, 11.185], [9.678, 4.884, 4.93], [8.347, 11.061, 2.563], [1.294, 8.831, 4.955], [11.855, 14.029, 10.673], [0.196, 5.963, 3.232], [6.192, 11.171, 11.375], [0.121, 3.896, 2.096], [9.172, 4.5, 11.826], [2.818, 9.469, 2.139], [1.465, 11.145, 5.384], [6.947, 11.193, 7.735], [4.83, 8.317, 6.443], [10.763, 2.562, 9.846], [12.346, 2.651, 12.901], [2.522, 14.414, 4.071], [9.773, 13.587, 7.16], [4.801, 0.393, 13.747], [8.979, 0.171, 4.046], [4.482, 4.202, 6.438], [3.169, 1.951, 14.387], [8.184, 9.29, 8.503], [12.38, 4.021, 9.008], [11.016, 7.596, 9.373], [9.876, 6.661, 6.41], [13.269, 11.753, 0.817], [7.189, 13.149, 12.212], [11.844, 3.878, 4.68], [0.972, 3.067, 5.206], [6.196, 3.936, 9.695], [10.16, 4.449, 1.099], [8.072, 13.076, 8.637], [9.147, 1.047, 14.121], [11.312, 0.238, 3.933], [4.572, 12.879, 6.893], [4.311, 0.231, 5.544], [11.902, 6.123, 12.777], [0.503, 0.798, 4.891], [4.339, 13.869, 9.052], [1.226, 1.729, 11.341], [5.575, 6.71, 8.092], [7.732, 11.157, 4.873], [3.257, 10.053, 9.254], [9.147, 2.274, 8.148], [10.058, 11.877, 14.03], [1.281, 3.059, 7.571], [2.598, 12.715, 12.027], [5.128, 7.366, 0.025], [6.756, 9.093, 14.346], [3.424, 8.008, 13.105], [11.902, 1.75, 5.655], [13.892, 6.481, 7.101], [3.471, 4.508, 11.909], [11.585, 12.261, 8.066], [0.29, 7.247, 10.68], [1.496, 4.552, 0.291], [13.377, 13.367, 7.062], [10.186, 10.919, 10.921], [0.825, 12.803, 10.487], [1.527, 7.392, 6.805], [0.395, 9.259, 11.87]]}}, "structure_relaxed_by_dft": {"cubic_cell_side_angstrom": 14.639, "positions_angstrom": {"Ge": [[10.225, 3.102, 13.741], [1.086, 10.603, 10.143], [12.367, 8.093, 1.416], [6.671, 9.62, 2.176], [4.245, 12.065, 10.438], [13.476, 7.993, 9.04], [10.055, 6.346, 14.361]], "Se": [[4.567, 2.88, 8.377], [13.396, 10.004, 2.378], [4.851, 2.535, 3.261], [7.835, 12.467, 14.502], [10.914, 8.784, 11.545], [1.133, 4.185, 11.536], [7.943, 4.281, 8.201], [14.018, 2.282, 8.498], [6.606, 8.221, 9.723], [7.541, 1.68, 1.044], [5.168, 4.201, 1.644], [12.35, 0.348, 13.048], [2.55, 13.007, 1.083], [13.869, 12.179, 5.125], [2.69, 10.919, 0.036], [12.515, 6.645, 3.324], [10.082, 8.386, 0.888], [8.077, 6.077, 13.108], [8.613, 2.227, 3.059], [4.683, 10.626, 3.095], [10.794, 8.523, 5.113], [14.131, 10.19, 8.435], [10.005, 10.553, 5.852], [4.788, 13.671, 1.155], [6.122, 3.331, 5.07], [11.396, 13.029, 1.238], [12.447, 11.96, 11.535], [13.573, 7.172, 14.238], [7.176, 7.614, 3.42], [3.306, 5.623, 1.824], [5.134, 7.163, 4.459], [1.198, 1.211, 13.702], [3.817, 6.851, 11.297], [9.773, 4.897, 4.95], [8.422, 11.155, 2.576], [1.2, 8.861, 4.939], [12.054, 14.129, 10.766], [0.09, 5.953, 3.236], [6.368, 11.364, 11.297], [0.099, 4.008, 1.885], [9.248, 4.405, 11.904], [2.882, 9.606, 2.009], [1.347, 11.166, 5.39], [7.07, 11.197, 7.718], [4.837, 8.406, 6.422], [10.822, 2.537, 9.812], [12.448, 2.687, 12.933], [2.424, 14.371, 4.097], [9.849, 13.671, 7.285], [4.857, 0.479, 13.912], [9.058, 0.156, 4.078], [4.424, 4.226, 6.496], [3.238, 2.085, 14.51], [8.279, 9.289, 8.508], [12.433, 4.047, 9.059], [11.148, 7.7, 9.438], [10.0, 6.638, 6.475], [13.295, 11.778, 0.815], [7.245, 13.31, 12.324], [11.948, 3.865, 4.79], [0.874, 3.011, 5.108], [6.197, 3.994, 9.729], [10.233, 4.421, 1.083], [8.157, 13.064, 8.731], [9.311, 0.961, 14.271], [11.403, 0.249, 4.017], [4.603, 12.896, 6.831], [4.236, 0.147, 5.508], [11.93, 6.13, 12.845], [0.435, 0.723, 4.913], [4.28, 13.922, 8.962], [1.267, 1.883, 11.444], [5.565, 6.837, 8.09], [7.898, 11.243, 4.933], [3.325, 10.114, 9.435], [9.171, 2.284, 8.137], [10.117, 11.969, 14.085], [1.256, 3.112, 7.466], [2.789, 13.033, 12.063], [5.316, 7.388, 14.605], [6.713, 9.305, 14.45], [3.441, 7.995, 13.35], [11.923, 1.741, 5.775], [13.994, 6.561, 7.208], [3.505, 4.648, 11.928], [11.692, 12.35, 8.198], [0.265, 7.328, 10.825], [1.653, 4.861, 0.341], [13.473, 13.402, 7.127], [10.282, 10.994, 11.083], [0.879, 12.915, 10.674], [1.505, 7.454, 6.804], [0.417, 9.33, 12.042]]}}, "run_times": ["melt and quench on a learned NEP in LAMMPS, and an anneal on PET-MAD-S 1.6, 6 runs (100 atoms): 936 to 1,429 s each on 4 vCPUs (AMD EPYC).", "r²SCAN+rVV10 relaxation in VASP, 6 runs (100 atoms): 506 to 984 s each on 16 vCPUs (AMD EPYC, Intel Xeon).", "r²SCAN response to a field in VASP, 4 runs (100 atoms): 1,114 to 1,847 s each on 16 vCPUs (AMD EPYC, Intel Xeon).", "r²SCAN+rVV10 force constants in VASP, 4 runs (100 atoms): 603 to 764 s each on 16 vCPUs (AMD EPYC).", "r²SCAN+rVV10 elastic constants in VASP, 6 runs (100 atoms): 727 to 1,320 s each on 16 vCPUs (AMD EPYC, Intel Xeon).", "HSE06 levels in VASP, 4 runs (100 atoms): 178 to 355 s each on 16 vCPUs (AMD EPYC).", "r²SCAN optical spectrum in VASP, 4 runs (100 atoms): 421 to 808 s each on 16 vCPUs (AMD EPYC)."]}